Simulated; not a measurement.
{"formula": "SrMg2Ir2", "space_group": "I4/mmm", "property": "electric field gradients and quadrupole couplings", "method": {"name": "r²SCAN", "program": "dft", "known_error": "These runs use's own PAW data, which differ from the ground state's."}, "notes": ["The gradients are for atoms at rest. Vzz is the tensor's principal value of largest size. A coupling is the size of eQVzz/h, for the isotope's tabulated quadrupole moment Q (Stone, IAEA, INDC(NDS)-0833, 2021).", "Spin–orbit coupling is left out, which can move the gradients at and beside Ir. In our tests it moved some heavy elements' by next to nothing, and Bi's in Bi₂Se₃ by over half."], "caution": "Some of these results are doubtful; see the notes after them.", "values": {"sites": {"Sr": {"Vzz_1e21_V_per_m2": 3.85, "asymmetry": 0.0, "isotope": "87Sr", "quadrupole_coupling_size_MHz": 28.4, "highest_NQR_line_MHz": 4.73}, "Mg": {"Vzz_1e21_V_per_m2": 0.76, "asymmetry": 0.0, "isotope": "25Mg", "quadrupole_coupling_size_MHz": 3.63, "highest_NQR_line_MHz": 1.09}, "Ir": {"Vzz_1e21_V_per_m2": 13.5, "asymmetry": 0.0, "Vzz_axis": "along c (towards a neighbouring Ir)", "isotope": "191Ir", "quadrupole_coupling_size_MHz": 266, "highest_NQR_line_MHz": 133}}}, "structure": {"cell": {"a": 4.397, "c": 10.942}, "sites": [["Sr", "2a", 0, 0, 0], ["Mg", "4d", 0, 0.5, 0.25], ["Ir", "4e", 0, 0, 0.3893]], "relaxed_in": "r²SCAN", "starting_structure": "a calculated one from the Open Quantum Materials Database"}, "ground_state": {"method": "r²SCAN", "program": "dft", "energy_above_hull_meV_per_atom": 75, "magnetic_order": "none"}, "notes_on_the_results": {"notes": ["By Löwdin's projections in the DFT code, Ir's d orbitals hold 8.47 electrons, and dxy + dx²−y² − (dxz + dyz)/2 − dz² is +0.39, with z along the axis of Vzz. These counts move charge from anions to cations, so they compare only between sites with like neighbours, and to about 0.03 electron. A positive imbalance makes Vzz more positive, but uneven p orbitals, which aren't counted, often outweigh it.", "The gradient at Ir is less sure than the known error says.", "At Sr and Mg, a coarser mesh of k-points may change the gradient by up to a quarter, or by 0.04 × 10²¹ V/m² where it is small.", "The remaining notes are on the crystal's structure and ground state.", "The ground state's bands, in r²SCAN, touch or overlap only slightly, and that functional can close a real gap.", "Spin–orbit coupling takes the ground state's density of states at the Fermi level from 0.17 to 0.25 per eV per atom."]}, "run_times": {"this_property": ["r²SCAN single point with electric field gradients (5 atoms, 4,000 k-points): 96 s on 4 vCPUs (Intel Xeon).", "r²SCAN single point with electric field gradients on a coarser k-mesh as a check (5 atoms, 1,600 k-points): 37 s on 4 vCPUs (Intel Xeon).", "r²SCAN single point (5 atoms, 864 k-points): 11 s on 4 vCPUs (AMD EPYC).", "Together these used 9.6 vCPU-minutes."]}}